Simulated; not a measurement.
{"formula": "K2Ni(CO3)2·4H2O", "space_group": "P2_1/c", "property": "band gap and magnetic moments under pressure", "method": {"name": "r²SCAN+U+rVV10 (U = 2.4 eV on Ni), from cells of slightly less and more volume with the shape and atoms relaxed, at 0 K", "program": "dft", "known_error": "In our tests of r²SCAN on nine mostly stiff crystals without moments, the gap's dE/d ln V was on average 1.0 eV from the measured one and its dE/dP 7 meV per GPa, though a soft crystal's error per GPa can be many times that, and those tests say nothing of a magnet's slopes."}, "notes": ["The remaining notes are on the crystal's structure and ground state.", "In our tests on oxides of divalent Mn or Ni, the gap in r²SCAN with a U was mostly too narrow, by up to 1.8 eV.", "r²SCAN+U+rVV10 can choose the wrong magnetic order, or give one to a crystal that really has none."], "caution": "Some of these results are doubtful; see the notes after them.", "values": {"gap_slope_with_pressure_meV_per_GPa": 75.5, "gap_slope_with_log_volume_eV": -2.03, "least_direct_gap_slope_with_log_volume_eV": null, "log_moment_slope_with_log_volume": -0.02, "hydrostatic_bulk_modulus_GPa": 26.9}, "structure": {"cell": {"a": 6.586, "b": 6.122, "c": 12.02, "beta": 112.05}, "sites": [["K", "4e", 0.2329, 0.1367, 0.3156], ["Ni", "2a", 0, 0, 0], ["H", "4e", 0.1917, 0.654, 0.3602], ["H", "4e", 0.2032, 0.696, 0.9736], ["H", "4e", 0.3074, 0.1873, 0.5703], ["H", "4e", 0.429, 0.0905, 0.108], ["C", "4e", 0.2563, 0.6442, 0.1723], ["O", "4e", 0.101, 0.7224, 0.4012], ["O", "4e", 0.1212, 0.6948, 0.6493], ["O", "4e", 0.301, 0.1568, 0.0454], ["O", "4e", 0.3179, 0.5499, 0.2751], ["O", "4e", 0.3298, 0.5757, 0.0927]], "relaxed_in": "r²SCAN+U+rVV10 (U = 2.4 eV on Ni)", "starting_structure": "a measured one from the Crystallography Open Database"}, "ground_state": {"method": "r²SCAN+U+rVV10", "program": "dft", "energy_above_hull_meV_per_atom": 0, "band_gap_eV": 4.43, "magnetic_order": "ferromagnetic", "kind_of_order_is_decided_in_this_method": false}, "notes_on_the_results": {"notes": ["With 2% less and more volume (steps of 0.02 in ln V), and the shape and atoms relaxed, in the same magnetic order, the pressure changes by +0.51 and −0.57 GPa, which is a bulk modulus of 26.9 GPa. Each 1% of volume changes a by 0.89%, b by 0.18% and c by 0.37%, and the angles too.", "The r²SCAN+U+rVV10 gap changes by +38 meV when squeezed and by −43 meV when stretched, so dE/d ln V is −2.03 eV and dE/dP is 75.5 meV per GPa.", "The least direct gap changes by +56 meV when squeezed and by −68 meV when stretched. Those make no single slope. The squeezed side alone gives a dE/d ln V of −2.81 eV and the stretched side −3.38, and neither counts as a result.", "The integral of the spin density's size, which is 0.09 μB per atom, changes by +0.04% when squeezed and by −0.04% when stretched, so d ln m/d ln V is −0.02. The net moment doesn't change.", "The remaining notes are on the crystal's structure and ground state.", "The magnetic order is undecided, since the lowest states are too close to rank with confidence."]}, "run_times": {"this_property": ["r²SCAN+U+rVV10 relaxation in a fixed cell, 9 runs (46 atoms, 90 k-points, spin-polarised): from 63 s (4 steps) to 2.4 min (6 steps) on 16 vCPUs (AMD EPYC), summing to 14 min.", "r²SCAN+U+rVV10 single point with band energies, 3 runs (46 atoms, 90 k-points, bands at 40 k-points, spin-polarised): 37 to 38 s each on 16 vCPUs (AMD EPYC), summing to 1.9 min.", "Together these used 4.3 vCPU-hours."]}}